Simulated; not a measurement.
{"formula": "La3IrAl3Si2", "space_group": "P-62m", "property": "plasma frequency and Fermi velocity", "method": {"name": "r²SCAN", "program": "The DFT code and BoltzTraP2 26.3.1", "known_error": "In our tests on 28 metals, its plasma frequencies missed the measured ones by 13% in the median and were mostly too high, most of all in the magnets Fe and FeSn, at 1.7 and 2.6 times the measured."}, "notes": ["BoltzTraP2 interpolated the bands from 96 irreducible k-points. The sums over the Fermi surface are at 300 K, without spin–orbit coupling. The plasma frequency is Drude's, unscreened. All electrons are taken to have one mean free path λ, which isn't calculated. Correlations that make electrons heavier are left out."], "values": {"plasma_frequency_eV": 2.54, "rms_fermi_velocity_1e5_m_per_s": 4.3, "resistivity_times_mean_free_path_1e-16_ohm_m2": 33.4, "lowest_plasma_frequency_eV": 2.26, "highest_plasma_frequency_eV": 3.04, "resistivity_times_mean_free_path_along_best_axis_1e-16_ohm_m2": 21.4, "resistivity_times_mean_free_path_along_worst_axis_1e-16_ohm_m2": 46.4}, "structure": {"cell": {"a": 7.255, "c": 4.374}, "sites": [["La", "3f", 0.4135, 0, 0], ["Ir", "1a", 0, 0, 0], ["Al", "3g", 0.7805, 0, 0.5], ["Si", "2d", "1/3", "2/3", 0.5]], "relaxed_in": "r²SCAN", "starting_structure": "a calculated one from the Alexandria database"}, "ground_state": {"method": "r²SCAN", "program": "dft", "energy_above_hull_meV_per_atom": 46, "magnetic_order": "none"}, "notes_on_the_results": {"notes": ["The plasma frequency is 2.26 eV in the ab plane and 3.04 along c, with a root mean square of 2.54. On their own k-mesh, these sums have 0.30 states per eV and atom at the Fermi level.", "The resistivity times λ is 46.4 × 10⁻¹⁶ Ω m² in the ab plane and 21.4 along c, with a harmonic mean of 33.4."]}, "run_times": {"this_property": ["r²SCAN single point with band energies, 2 runs (9 atoms, 324 k-points): 22 s (bands at 96 k-points) and 25 s (bands at 48 k-points) on 4 vCPUs (AMD EPYC).", "r²SCAN single point with band energies (9 atoms, 324 k-points, bands at 320 k-points): 16 s on 16 vCPUs (AMD EPYC).", "BoltzTraP2, band interpolation and Boltzmann transport, 2 runs (9 atoms): 3 s (5 bands, 48 irreducible k-points) and 3 s (6 bands, 96 irreducible k-points) on 4 vCPUs (AMD EPYC).", "Together these used 7.8 vCPU-minutes."]}}